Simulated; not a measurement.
{"formula": "HfTiSnC", "space_group": "P-6m2", "property": "Mössbauer parameters", "of": {"nucleus": "119Sn"}, "method": {"name": "r²SCAN", "program": "dft", "known_error": "In our tests its isomer shifts missed 27 measured ones by 0.12 mm/s on average, and its splittings were typically a quarter off, and too large for tin(II)."}, "notes": ["The parameters are for atoms at rest. Velocities are for the γ ray of 23.87 keV. The splitting has the sign of eQVzz, for the excited level's tabulated quadrupole moment Q of −132 mb (Stone, IAEA, INDC(NDS)-0833, 2021). A site's number counts its element's sites in the structure's order.", "The isomer shift is against CaSnO₃ or SnO₂, from the density at the nucleus by a straight line that is fitted to the measured shifts of 27 sites. How well it ranks similar crystals hasn't been tested.", "Spin–orbit coupling is left out, which can move the gradients at and beside Hf and Sn. In our tests it moved some heavy elements' by next to nothing, and Bi's in Bi₂Se₃ by over half."], "structure": {"cell": {"a": 3.252, "c": 14.095}, "sites": [["Hf", "2g", 0, 0, 0.3284], ["Ti", "2h", "1/3", "2/3", 0.1627], ["Sn", "1a", 0, 0, 0], ["Sn", "1d", "1/3", "2/3", 0.5], ["C", "2i", "2/3", "1/3", 0.2397]], "relaxed_in": "r²SCAN", "starting_structure": "a calculated one from the Open Quantum Materials Database"}, "values": {"sites": {"Sn1": {"isomer_shift_mm_per_s": 2.06, "quadrupole_splitting_mm_per_s": 2.54, "Vzz_1e21_V_per_m2": -30.6, "asymmetry": 0, "Vzz_axis": "along c"}, "Sn2": {"isomer_shift_mm_per_s": 1.99, "quadrupole_splitting_mm_per_s": 2.28, "Vzz_1e21_V_per_m2": -27.5, "asymmetry": 0, "Vzz_axis": "along c"}}, "mean_isomer_shift_mm_per_s": 2.02}, "ground_state": {"method": "r²SCAN", "program": "dft", "energy_above_hull_meV_per_atom": 21, "magnetic_order": "none"}, "notes_on_the_results": {"notes": ["By Löwdin's projections, Sn1's valence shell holds 1.48 s and 2.93 p electrons, of which the p orbital along the axis of Vzz holds 1.26 electrons, and the two across it 0.83 each on average; Sn2's valence shell holds 1.38 s and 2.83 p electrons, of which the p orbital along the axis of Vzz holds 1.19 electrons, and the two across it 0.82 each on average. These counts move charge from anions to cations, so they compare only between sites with like neighbours, and to about 0.03 electron. In our tests such counts followed large changes of a gradient, but not always those of about 10%. In a few test crystals an s electron was worth about +3.6 mm/s of shift, and a p electron −0.4."]}, "run_times": {"this_property": ["r²SCAN single point with electric field gradients (8 atoms, 3,750 k-points): 19 s on 16 vCPUs (AMD EPYC).", "r²SCAN single point with electric field gradients (8 atoms, 2,000 k-points): 53 s on 4 vCPUs (Intel Xeon).", "r²SCAN single point (8 atoms, 900 k-points): 69 s on 4 vCPUs (Intel Xeon).", "Together these used 13 vCPU-minutes."]}}